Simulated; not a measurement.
{"formula": "Ca4IrAg", "space_group": "C2/c", "property": "Mössbauer parameters", "of": {"nucleus": "193Ir"}, "method": {"name": "r²SCAN", "program": "dft", "known_error": "These runs use's own PAW data, which differ from the ground state's."}, "notes": ["Spin–orbit coupling is left out, which can move the gradients at and beside Ir. In our tests it moved some heavy elements' by next to nothing, and Bi's in Bi₂Se₃ by over half."], "values": {"sites": {"Ir": {"isomer_shift_mm_per_s": 1.74, "quadrupole_splitting_mm_per_s": -4.7, "Vzz_1e21_V_per_m2": -30.4, "asymmetry": 0.1, "Vzz_axis": "along c (towards a neighbouring Ir)"}}}, "structure": {"cell": {"a": 9.292, "b": 13.629, "c": 6.406, "beta": 121.04}, "sites": [["Ca", "8f", 0.1153, 0.1692, 0.0856], ["Ca", "8f", 0.2126, 0.4376, 0.2903], ["Ir", "4e", 0, 0.0009, 0.25], ["Ag", "4e", 0, 0.6368, 0.25]], "relaxed_in": "r²SCAN", "starting_structure": "a guess, made by putting other elements into another crystal's structure, and relaxing or resizing it with learned potentials"}, "ground_state": {"method": "r²SCAN", "program": "dft", "energy_above_hull_meV_per_atom": 1, "magnetic_order": "none"}, "notes_on_the_results": {"notes": ["The parameters are for atoms at rest. Velocities are for the γ ray of 73 keV. The splitting has the sign of eQVzz, for the ground level's tabulated quadrupole moment Q of +751 mb (Stone, IAEA, INDC(NDS)-0833, 2021).", "By Löwdin's projections in the DFT code, Ir's d orbitals hold 8.34 electrons, and dxy + dx²−y² − (dxz + dyz)/2 − dz² is +0.12, with z along the axis of Vzz. These counts move charge from anions to cations, so they compare only between sites with like neighbours, and to about 0.03 electron. A positive imbalance makes Vzz more positive, but uneven p orbitals, which aren't counted, often outweigh it.", "The isomer shift is against Ir metal, from the density at the nucleus by a straight line that is fitted to the measured shifts of 7 sites. So few sites make the known error itself unsure, and five of them are complex ions, which we calculated in salts of our own choice.", "The remaining notes are on the crystal's structure and ground state.", "The crystal's relaxation began in space group P-1 with 12 atoms in the primitive cell, and ended within 0.03 Å of the higher symmetry of space group C2/c."]}, "run_times": {"this_property": ["r²SCAN single point with electric field gradients (12 atoms, 630 k-points): 2.5 min on 16 vCPUs (Intel Xeon).", "r²SCAN single point with electric field gradients on a coarser k-mesh as a check (12 atoms, 288 k-points): 3.0 min on 4 vCPUs (Intel Xeon).", "r²SCAN single point (12 atoms, 288 k-points): 41 s on 16 vCPUs (AMD EPYC).", "Together these used 62 vCPU-minutes."]}}